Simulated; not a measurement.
{"material": "amorphous Sb₃₀P₈Te₆₂", "nominal_atomic_percent": {"P": 8.0, "Sb": 30.0, "Te": 62.0}, "how_its_cells_were_made": "A learned potential (a NEP) cooled 6 melts of about 100 atoms (starting temperature 1200 K) at 0.7 to 6.3 K/ps, under 0.3 GPa, and another, PET-MAD, annealed them. VASP, in r²SCAN+rVV10 without spin, then relaxed each glass's atoms and volume at 0 K. The melts were cooled under a load, which was chosen to bring six trial glasses near their measured densities. So fast a quench leaves more disorder than a real glass has, and the composition may really crystallise or unmix.", "remarks": ["Some of these results are doubtful; see the notes after them."], "cell": "Number 5 of 5. One cell's values scatter about the glass's.", "atoms_in_the_cell": {"P": 8, "Sb": 30, "Te": 62}, "structure": {"method": "A learned potential's quench, last relaxed in r²SCAN+rVV10 by our DFT code.", "cubic_cell_side_angstrom": 15.14, "positions_angstrom": {"P": [[0.76, 12.01, 7.22], [2.76, 12.07, 8.23], [2.64, 14.11, 9.16], [1.1, 14.83, 7.74], [2.57, 10.14, 4.26], [1.55, 13.88, 11.07], [0.4, 1.5, 10.85], [14.74, 14.61, 10.41]], "Sb": [[8.46, 9.72, 4.24], [11.84, 5.82, 13.45], [5.28, 11.65, 10.43], [8.77, 13.36, 11.75], [2.65, 1.05, 12.33], [12.47, 8.88, 3.1], [1.83, 7.71, 13.17], [13.91, 8.69, 8.65], [3.02, 0.18, 5.89], [5.93, 12.98, 3.31], [6.59, 11.87, 14.9], [10.4, 14.01, 8.22], [7.05, 7.03, 0.83], [0.46, 3.58, 14.66], [1.7, 6.54, 6.02], [3.45, 0.6, 1.58], [7.33, 8.51, 7.67], [11.79, 2.42, 3.6], [4.99, 7.02, 11.5], [5.1, 4.49, 7.42], [11.35, 2.74, 7.29], [10.47, 13.19, 4.03], [0.5, 5.32, 10.09], [14.08, 14.85, 5.05], [8.38, 4.53, 3.92], [14.24, 11.17, 3.01], [1.76, 6.86, 2.01], [10.44, 3.96, 0.25], [4.48, 4.29, 15.12], [8.72, 2.02, 10.55]], "Te": [[0.81, 0.55, 14.39], [3.33, 7.23, 9.1], [9.57, 6.52, 2.14], [10.06, 0.61, 5.72], [14.94, 6.74, 14.94], [9.83, 5.07, 11.65], [5.39, 0.86, 3.71], [10.38, 10.71, 2.31], [4.13, 2.44, 9.37], [11.09, 4.9, 5.02], [8.14, 12.14, 5.7], [3.89, 7.7, 0.01], [7.93, 13.74, 1.41], [3.69, 7.88, 4.27], [14.29, 5.44, 7.65], [6.2, 10.05, 2.55], [8.06, 11.0, 10.05], [11.71, 5.06, 9.46], [9.39, 11.44, 13.97], [3.96, 12.91, 1.15], [4.45, 12.94, 6.56], [14.22, 2.52, 5.21], [1.41, 14.13, 3.9], [3.04, 4.03, 5.56], [7.41, 7.03, 10.08], [4.63, 9.4, 7.97], [13.67, 10.15, 13.69], [11.24, 9.26, 9.47], [4.77, 9.72, 12.46], [7.07, 5.25, 13.75], [10.45, 7.08, 7.89], [6.13, 3.0, 11.26], [13.92, 3.42, 11.45], [2.09, 3.76, 1.87], [0.65, 9.81, 5.87], [13.29, 14.02, 12.36], [5.86, 13.6, 12.58], [12.41, 12.12, 5.9], [11.36, 1.55, 14.07], [13.41, 12.15, 0.46], [8.8, 9.24, 12.31], [5.24, 1.54, 14.78], [11.77, 9.39, 5.81], [2.54, 4.11, 12.71], [12.79, 14.71, 2.55], [11.79, 0.92, 9.5], [0.99, 2.11, 8.45], [10.62, 8.03, 14.53], [7.75, 14.79, 9.21], [6.81, 6.64, 5.66], [6.94, 2.53, 6.18], [8.78, 0.91, 13.37], [15.02, 11.23, 9.45], [14.17, 7.51, 11.24], [1.43, 9.95, 1.96], [12.94, 4.08, 1.57], [14.79, 6.48, 4.08], [5.69, 5.22, 2.56], [11.56, 12.49, 10.68], [8.66, 3.78, 7.98], [1.23, 10.49, 13.21], [8.93, 2.34, 2.15]]}}, "density": {"method": "The volume that VASP's r²SCAN+rVV10 gave after the learned potential's quench.", "known_error": "It was about 4% under the measured density in 32 chalcogenide glasses and films.", "g_per_cm3": 5.65}, "thermal_conductivity": {"method": "Calculated by the harmonic theory of Allen and Feldman, in r²SCAN+rVV10 without spin, by our plane-wave PAW DFT code. That relaxed the cell's atoms again at its volume, to 0.003 eV/Å, and found its force constants by perturbation theory, at 300 eV and Γ. They were interpolated to 4×4×4 wavevectors. The long-ranged forces of the Born charges are left out in this cell, where the filled and empty levels at that k-point, which may be a defect's, lie within 0.5 eV, and the levels there are smeared by 0.05 eV. A mode's diffusivity sums its couplings to the others by the heat flux, and we gave that sum's delta function a Gaussian's standard deviation of 0.28 meV, which is four spacings of the lower half of the modes. The modes have Bose–Einstein statistics, and the structure is frozen at every temperature. Anharmonicity, the long free paths of sound waves, any electrons' heat and a film's interfaces are left out.", "known_error": "It usually reads low, and it failed its check on changes. For about 35 chalcogenide glasses and films at room temperature, it gave a median of about 0.75 of the measured value, and 0.6 to 1.15 for eight in ten. Most bulk selenides read about 0.7, as did Ge₂Sb₂Te₅, the best-measured film, while one laboratory's films and two Te-rich glasses mostly read high. It followed the changes among bulk Ge–Ga–Se glasses, but among like tellurides it did worse than assuming none. Other temperatures are unchecked, and many such glasses soften or crystallise below 600 K.", "at_300_k_w_per_m_k": 0.144, "along_x_y_and_z_at_300_k_w_per_m_k": [0.131, 0.145, 0.156], "by_temperature_w_per_m_k": {"100 K": 0.134, "150 K": 0.14, "200 K": 0.142, "250 K": 0.143, "300 K": 0.144, "400 K": 0.144, "500 K": 0.144, "600 K": 0.145}}, "notes_on_the_results": {"remarks": ["3 of the 6 melts showed Bragg peaks at first, and ended amorphous only when cooled again, faster.", "1 of the 6 melts ended with crystallites or stacked layers, and is left out."]}, "run_times": ["r²SCAN+rVV10 relaxation, perturbation theory and Allen–Feldman sums in our DFT code (100 atoms): 2,739 s on 16 vCPUs (AMD EPYC)."]}